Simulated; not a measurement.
{"formula": "HfRh", "space_group": "Pm-3m", "property": "relaxed structure and ground state", "method": {"name": "r²SCAN", "program": "ABINIT 10.8.3", "in_general": "The crystal is relaxed with density functional theory in ABINIT, a plane-wave PAW code, using r²SCAN, a meta-GGA functional, with spin. DFT starts from a learned potential's guess (PET-MAD or PET-OMat) where that lies near the starting structure, and from the starting structure too where the guess goes far. A few collinear magnetic orders are tried wherever a moment survives, and the relaxation keeps the starting symmetry unless such an order lowers it. All this is at 0 K, for perfectly ordered crystals, without zero-point energy, spin–orbit coupling, a Hubbard U or long-range dispersion forces. ABINIT's PAW files are the JTH set, which was made with PBE."}, "values": {"volume_Å3_per_atom": 17.17, "density_g_per_cm3": 13.6, "formation_energy_eV_per_atom": -0.9, "band_gap_eV": 0.0, "magnetic_order": "none"}, "structure": {"cell": {"a": 3.251}, "sites": [["Hf", "1a", 0, 0, 0], ["Rh", "1b", 0.5, 0.5, 0.5]], "relaxed_in": "r²SCAN", "starting_structure": "a measured one from the Crystallography Open Database", "before_relaxation": {"space_group": "Pm-3m", "cell": {"a": 3.227}, "sites": [["Hf", "1a", 0, 0, 0], ["Rh", "1b", 0.5, 0.5, 0.5]]}}, "measured": ["Measured at an unlisted temperature: a = 3.227 Å (Zeitschrift für Metallkunde 55, 704, 1964; COD 1522742). The relaxed volume is 2.2% larger."], "notes_on_the_results": {"notes": ["Relaxed HfRh: space group Pm-3m, 2 atoms in the primitive cell, 17.17 Å³ per atom, 13.60 g/cm³", "Neighbours: Hf has 8 Rh at 2.82 Å and 6 Hf at 3.25 Å. Rh has 8 Hf at 2.82 Å and 6 Rh at 3.25 Å.", "Formation energy: −0.900 eV per atom, from hcp Hf (space group P6_3/mmc) and fcc Rh (space group Fm-3m).", "Magnetism: no moments. No lower state came from starting with parallel or opposed spins.", "Band gap (r²SCAN): none, so it is a metal. The density of states at the Fermi level, averaged over about 0.1 eV, is 0.88 per eV per atom."]}, "run_times": {"this_calculation": ["ABINIT, r²SCAN single point, 7 runs (light settings): from 34 s (2 atoms, 1,024 k-points) to 3.6 min (4 atoms, 512 k-points, spin-polarised) on 16 vCPUs (AMD EPYC), summing to 13 min.", "The learned potential PET-OMat, finite-difference Hessian to precondition DFT's relaxation, 2 runs (2 atoms): 7 to 8 s each on 4 vCPUs (AMD EPYC).", "ABINIT, r²SCAN relaxation, 2 runs (2 atoms, 2 steps): 57 s (1,372 k-points) and 88 s (3,456 k-points) on 16 vCPUs (AMD EPYC).", "ABINIT, r²SCAN single point with band energies (2 atoms, 1,372 k-points, bands at 140 k-points): 46 s on 16 vCPUs (AMD EPYC).", "Together these used 4.3 vCPU-hours."]}}